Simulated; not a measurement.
{"step": "C2H2* + O* → CHC* + OH*", "face": "Co(0001)", "about": "Part of a network of reactions for the thermal atomic layer deposition of Co on itself. The slab was cut from the crystal at rev-vdW-DF2's lattice (a = 2.478, c = 4.003 Å), and is 6.0 Å thick, with its lowest 50% of atoms held. It's a magnet in rev-vdW-DF2, with up to 1.7 μB on an atom, and the learned potentials that proposed its structures take no spin. In rev-vdW-DF2's tests of this slab with Cl, CO and an adatom, a finer k-mesh than the energies' moved an energy of adsorption by up to 0.02 eV (1.2%), a wider cell (where the site was the same) by 0.01 eV (0.7%), and more held layers by 0.02 eV (0.9%), where the percentages are of those energies' mean size. r²SCAN+rVV10 makes the clean slab a stronger magnet than rev-vdW-DF2 does (1.80 μB an atom against 1.67), and can stand apart on it: counted from CH₄ and H₂, it puts a C atom 0.67 eV higher, against at most 0.13 on the pure metals without spin.", "method": "Plane-wave PAW DFT in our DFT code. rev-vdW-DF2 made the structures and vibrations, from starts that learned potentials proposed, and r²SCAN+rVV10, optB88-vdW and RPBE are single points on those structures. optB88-vdW is close kin to rev-vdW-DF2, so their agreement shows little, and RPBE has no dispersion, so it binds large fragments too weakly. A star marks what is adsorbed. Each fragment is alone in its cell on a clean face, where a film that grows is crowded and rough. Energies are electronic, with no zero-point energy unless they say so. The slab is Co64, with its lowest 32 atoms held, in a cell of 0.85 nm² by 22.5 Å, with a dipole correction. Its k-mesh is 2×2 shifted for structures and 3×3 shifted for energies, which are extrapolated from a Gaussian smearing of 0.2 eV. Each energy had a search for lower electronic states. rev-vdW-DF2's also tested for a magnet, and the other methods have spin only where it found one. Wavenumbers are with the slab held still, so by the reduced mass the stretch of a bond to one of its atoms is too low, by up to about half where that atom is much the lighter. Reactants and products are each at their lowest found, and apart, from runs that aren't among those timed here. Atoms count as bonded within 1.22 times the sum of their covalent radii plus 0.1 Å, and hollows of different stacking aren't told apart.", "search": "The learned potential PET-MAD began 18 scans and 40 guesses with the bonds half made, and refined the lowest, which it also tried at 24 other places. Another learned potential climbed from 32 copies of the lowest tops. DFT tried 2 of the lowest paths, and a lower one may exist. Moves between sites and conformers are taken to be faster than the step. One calculator jumped between all these structures, which is the likely cause of any warning on its trajectory's energy.", "known_errors": ["Against 15 barriers of small molecules on Ru, Rh, Ir and NiAl, derived from measurements (three are those of functionals that match molecular beams, one of them RPBE), the mean absolute error was 0.41 eV (46% of the mean size) in rev-vdW-DF2, 0.50 (55%) in r²SCAN+rVV10, 0.35 (39%) in optB88-vdW and 0.16 (18%) in RPBE. On average rev-vdW-DF2 put the 7 from the gas 0.56 eV (77%) too low, the 5 splittings on the surface 0.29 eV (31%) too low and the 3 recombinations 0.28 eV (22%) too high. In rev-vdW-DF2, 29 differences between them of over 0.2 eV (0.87 on average) were 58% off, and 86% had the right sign. So rev-vdW-DF2 missed our pass mark (0.2 eV and 25%, with differences under 50% off and 85% right in sign). RPBE met it. Trends between faces are barely tested. No measured case had a halogen, a precursor or a large ligand, or was on Mo or a silicide.", "A random 162 steps were searched again on PET-MAD alone, about three times as hard and from another seed. In rev-vdW-DF2 its top was over 0.1 eV lower (about 14% of a typical barrier) in 24, and that much higher in 11. Only 10 of the lower ones were converged saddles that lead to the products, and those were at most 0.5 eV lower.", "As a test of the program alone, VASP made r²SCAN+rVV10 single points on the same structures for 1099 steps of smaller fragments without spin. Its barriers differed from our DFT code's by a mean 0.004 eV (0.6% of their mean size), and by at most 0.03."], "outcome": "The top is a saddle that was converged on DFT's forces, with a negative curvature along its mode. DFT relaxations from its two sides gave the structures before and after it. Those could stop at 0.05 eV/Å, so either may be a shelf and no true minimum.", "top_above_the_reactants_eV": {"rev-vdW-DF2": 1.45, "r²SCAN+rVV10": 1.37, "optB88-vdW": 1.51, "RPBE": 1.48, "range": "0.14 eV, 10% of their mean size (0.14 eV without RPBE)"}, "reaction_energy_eV": {"rev-vdW-DF2": 0.56, "r²SCAN+rVV10": 0.44, "optB88-vdW": 0.57, "RPBE": 0.58, "range": "0.14 eV, 26% of their mean size (0.13 eV without RPBE)", "signs": "agree"}, "rates": {"about": "By transition-state theory, at kT/h over the highest in free energy of the top and the two sides, with no tunnelling, diffusion or count of equivalent paths. Where two fragments meet, a constant is per site, and is to be multiplied by both coverages. The adsorbate's atoms vibrate harmonically on a rigid slab, with imaginary modes and those under 50 cm⁻¹ raised to that, which understates the entropy of what is loosely bound.", "°C": [200, 300, 400], "forward": {"rev-vdW-DF2_zero_point_change_to_the_top_eV": -0.15, "rev-vdW-DF2_prefactor_over_the_top_at_300_°C_per_s": "1.3e+13", "log10_rate_constant_per_s": {"rev-vdW-DF2": [-0.9, 1.6, 3.4], "r²SCAN+rVV10": [0.0, 2.4, 4.0], "optB88-vdW": [-1.5, 1.1, 3.0], "RPBE": [-1.2, 1.4, 3.2], "range": [1.5, 1.3, 1.0], "range_without_RPBE": [1.5, 1.3, 1.0]}}, "backward": {"rev-vdW-DF2_zero_point_change_to_the_top_eV": -0.13, "rev-vdW-DF2_prefactor_over_the_top_at_300_°C_per_s": "5.8e+12", "log10_rate_constant_per_s": {"rev-vdW-DF2": [4.7, 6.1, 7.1], "r²SCAN+rVV10": [4.3, 5.8, 6.8], "optB88-vdW": [4.2, 5.7, 6.8], "RPBE": [4.6, 6.0, 7.1], "range": [0.5, 0.4, 0.3], "range_without_RPBE": [0.5, 0.4, 0.3]}}}, "in_rev-vdW-DF2": {"apart": {"C2H2*": "C to 3 Co (×2)", "O*": "O to 3 Co", "CHC*": "C to 3 Co (×2)", "OH*": "O to 3 Co"}, "along_the_path": {"before": {"eV_against_the_top_on_the_structures_mesh": -1.25, "parting_C1–H2_Å": 1.1, "forming_H2–O5_Å": 2.59, "bonded": "C to 3 Co (×2); O to 3 Co"}, "top": {"eV_against_the_top_on_the_structures_mesh": 0.0, "parting_C1–H2_Å": 1.42, "forming_H2–O5_Å": 1.28, "bonded": "C to 3 Co (×2); O to 3 Co"}, "after": {"eV_against_the_top_on_the_structures_mesh": -0.81, "parting_C1–H2_Å": 3.93, "forming_H2–O5_Å": 0.97, "bonded": "C to 3 Co (×2); O to 3 Co"}}, "at_the_top": {"bonds_to_the_slab_Å": {"C1–Co(s)": [1.95, 1.98, 1.99], "C3–Co(s)": [2.06, 2.06, 2.08], "O5–Co(s)": [1.9, 1.92, 2.14]}, "own_bonds_Å": {"C1–C3": 1.37, "C3–H4": 1.1}, "bader_charge_e": -1.47, "bader_charges_e": {"C1": -0.59, "H2": 0.43, "C3": -0.4, "H4": 0.1, "O5": -1.0}, "work_function_eV": {"clean": 5.21, "with_it": 5.02}, "d_band_centre_of_the_bonded_atoms_when_clean_eV": -1.39, "moment_of_the_cell_μB": {"clean": 106.89, "with_it": 105.76}, "largest_move_of_a_slab_atom_Å": 0.11, "wavenumbers_cm-1": "1629i 227 262 299 328 391 442 443 492 720 884 996 1285 1392 3015", "structure_Å": "C1 0.00 0.00 1.33; H2 0.71 -1.17 1.73; C3 -1.15 0.71 1.51; H4 -1.63 0.99 2.46; O5 1.19 -2.29 1.37; Co(s) -1.30 -0.73 0.03; Co(s) 1.30 -0.63 0.02; Co(s) 0.05 1.52 0.05; Co(s) -2.43 1.44 0.07; Co(s) -0.02 -2.91 0.05; Co(s) 2.53 -2.83 0.10"}}, "run_times": ["a search for a fragment's poses with the learned potential PET-MAD (68 atoms): 91 s on 16 vCPUs (Intel Xeon).", "a search for a step's saddles with the learned potential PET-MAD (69 atoms): 1,013 s on 16 vCPUs (AMD EPYC).", "rev-vdW-DF2 search for a saddle and its ends in our DFT code, with the learned potential PET-MAD choosing the steps (69 atoms): 3,471 s on 16 vCPUs (Intel Xeon).", "rev-vdW-DF2 relaxation of a slab in our DFT code (64 atoms): 82 s on 16 vCPUs (Intel Xeon).", "rev-vdW-DF2 single point on a slab in our DFT code, with a search for lower electronic states, 3 runs (64 to 69 atoms): 138 to 294 s each on 16 vCPUs (Intel Xeon).", "r²SCAN+rVV10 single point on a slab in our DFT code, with a search for lower electronic states, 2 runs (64 to 69 atoms): 241 to 338 s each on 16 vCPUs (AMD EPYC).", "optB88-vdW single point on a slab in our DFT code, with a search for lower electronic states, 2 runs (64 to 69 atoms): 277 to 473 s each on 16 vCPUs (Intel Xeon).", "RPBE single point on a slab in our DFT code, with a search for lower electronic states, 2 runs (64 to 69 atoms): 124 to 127 s each on 16 vCPUs (AMD EPYC).", "searches for saddles and their ends with a learned potential, and not DFT (69 atoms): 12 s on one shared H100.", "rev-vdW-DF2 force constants of an adsorbate by finite differences in our DFT code (69 atoms): 897 s on 16 vCPUs (Intel Xeon)."]}